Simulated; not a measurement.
{"material": "amorphous SiO₂/largely crystalline HfO₂ with an oxide layer of 75% V and 25% Zr", "family": "dipole layers between amorphous silica and largely crystalline hafnia", "design": {"dopant": "Zr", "codopant": "V", "share": 75}, "added_cations_1e14_per_cm2": {"V": 5.44, "Zr": 1.81}, "method": "Learned potentials made this structure. NEP89 quenched the two films, and PET-MAD relaxed them, and then, with every mass set to 25 u, melted the middle of the stack at 5000 K, held it at 3200 K for 4.5 ps, cooled it to 1400 K in 9 ps and then to 100 K, and relaxed it. r²SCAN at 500 eV (PAW, Γ point, dipole correction) then relaxed it for up to 12 steps, towards 0.12 eV/Å. Atoms tagged 0 stayed where the potentials put them, and those tagged 2 moved as one body. The undoped stacks' and crystalline oxides' values were calculated beforehand in the DFT code, with the same PAW files. A threshold shift is the vacuum step of a blank, which is the same stack with a layer of HfO₂, less this stack's.", "check_against_measurements": "This method missed its check: for six elements, differences between mean shifts were 0.32 V off, where 0.25 was allowed and predicting no change gives 0.44. That supports a large change's direction, and not its size. The other quantities are unchecked. No measured shift was compared for V. No measured shift was compared for Zr.", "limits": "There is no silicon channel, gate metal or fixed charge, and the layer was put at the interface by hand. The potentials have no explicit long-range electrostatics. PET-MAD's energies favour large dipoles more than r²SCAN's do, so it probably exaggerates differences between layers. The slab's free faces can set its gap. The melt's height is fixed by an assumed volume for each oxide, which the added thickness mostly repeats.", "note": "This is one small glass. Its step scatters from glass to glass by 0.6 to 1.2 V, depending on the layer, so only the mean of many is a prediction. A state's shares are as the DFT code divides it among the atoms, and another division would give other shares.", "zero_of_the_shifts": "The blank only adds HfO₂ to HfO₂, which should shift nothing, yet its vacuum step lies 0.26 ± 0.05 V from that of the stack with no layer, for an unknown cause. So the zero of these shifts is unsure by about that much, and those from the blank were mostly more negative than the measured ones. This layer's mean shift is negative from the blank and positive from the stack with no layer, so the calculation doesn't show which way it moves a threshold.", "threshold_shift_of_all_cells_V": {"mean": -0.141, "standard_error": 0.065, "cells": 125, "mean_from_the_stack_with_no_layer": 0.126}, "r2SCAN": {"vacuum_step_hafnia_less_silica_eV": -1.156, "slab_gap_eV": 2.288, "highest_filled_state_shares": {"Si": 0.0, "O": 0.95, "Hf": 0.05, "V": 0.0, "Zr": 0.0}, "lowest_empty_state_shares": {"Si": 0.0, "O": 0.28, "Hf": 0.05, "V": 0.67, "Zr": 0.0}, "threshold_shift_V": -0.37, "largest_force_left_eV_per_angstrom": 0.103, "dopants": {"V": {"effective_coordination_number": 3.78, "oxygen_bond_angstrom": 1.703, "share_of_its_oxygens_on_Si": 0.17, "share_of_its_oxygens_on_Hf": 0.43}, "Zr": {"effective_coordination_number": 4.74, "oxygen_bond_angstrom": 2.039, "share_of_its_oxygens_on_Si": 0.1, "share_of_its_oxygens_on_Hf": 0.4}}, "Si_O_Si_bridges": 44, "oxygens_on_one_Si": 8, "O_O_bonds": 0}, "structure_from_the_learned_potentials": {"cell_angstrom": [10.5, 10.5, 30.0], "elements": "Si Si O O Si O Si O Si Si O O O O O O Si O O Si O O Si O O O O O Si O O O O Si O O Si Si O O Si O Si Si O O Si Si O O O O O O Si O O O O O O O Si O O Si O Si Si O O Si O O O Hf Hf O Hf Hf O Hf Hf O O O O O O Hf O O O O O O O O O Hf Hf O O O Hf Hf O O O Hf O O O O Hf O Hf O O Hf Hf O Hf Hf Hf Hf O O O O O Hf O Hf O O O O O Hf O O O Hf O O V O Zr O O O O V V O V O O O O O O V Zr O O O O V O", "tags": "101011110001111000100001101100000001100111100011101010011100011000010001112212221112122122111221222121121112122221211122121121211122221121211122111111111111111111111111111", "positions_angstrom": [[0.78, 3.865, 12.124], [3.743, 7.962, 6.308], [9.387, 7.193, 13.455], [6.683, 7.696, 8.204], [9.067, 6.242, 12.159], [1.137, 7.777, 9.658], [4.902, 9.382, 11.886], [2.712, 5.627, 9.36], [7.82, 4.75, 7.362], [2.595, 2.684, 7.638], [5.491, 1.182, 6.475], [2.478, 1.062, 12.432], [4.796, 5.534, 12.648], [4.882, 0.202, 12.901], [5.824, 9.8, 10.589], [7.615, 5.301, 8.88], [2.109, 6.927, 8.618], [10.08, 1.79, 8.474], [5.992, 6.771, 10.555], [6.416, 6.373, 9.088], [4.412, 10.348, 8.437], [3.906, 3.559, 7.957], [4.159, 0.345, 6.9], [7.444, 9.843, 12.996], [5.438, 8.044, 12.635], [9.396, 4.462, 7.198], [4.313, 2.939, 12.797], [4.353, 1.422, 10.649], [6.806, 7.455, 6.592], [1.114, 6.364, 7.486], [6.284, 1.548, 8.971], [2.072, 2.208, 9.074], [2.573, 7.153, 5.456], [4.028, 4.717, 9.078], [5.128, 5.672, 8.425], [0.391, 2.827, 10.931], [10.008, 8.083, 9.782], [6.64, 1.864, 7.406], [7.368, 5.939, 6.336], [2.297, 4.513, 11.97], [0.357, 2.532, 17.853], [10.065, 4.948, 12.239], [1.979, 10.176, 11.681], [9.496, 8.738, 6.664], [3.752, 9.564, 6.008], [1.523, 3.654, 6.964], [4.038, 1.446, 12.236], [0.691, 1.735, 9.742], [4.477, 4.146, 10.502], [0.493, 5.216, 5.268], [7.453, 5.99, 12.453], [6.892, 3.44, 7.129], [1.465, 0.162, 15.707], [9.544, 8.254, 8.225], [1.056, 6.641, 5.894], [9.332, 6.874, 10.679], [9.427, 9.358, 10.612], [5.952, 7.722, 19.042], [3.296, 7.754, 7.873], [2.926, 1.389, 6.747], [8.011, 1.134, 7.008], [3.351, 9.323, 11.31], [3.922, 4.324, 12.007], [10.473, 7.84, 5.711], [5.292, 7.533, 5.976], [9.605, 1.288, 6.98], [10.063, 10.273, 6.599], [5.251, 0.516, 9.655], [0.107, 3.94, 6.26], [7.954, 8.522, 6.122], [10.096, 2.412, 5.872], [5.953, 6.566, 12.143], [3.935, 5.694, 20.599], [3.532, 3.534, 19.449], [1.95, 3.946, 22.914], [8.67, 0.445, 24.296], [5.688, 9.343, 17.728], [4.669, 7.451, 22.721], [3.423, 0.447, 24.306], [6.084, 2.197, 23.196], [5.103, 4.229, 16.018], [0.282, 7.327, 20.183], [2.407, 10.081, 17.351], [9.921, 3.949, 22.71], [0.517, 2.26, 21.101], [9.92, 0.448, 22.714], [4.719, 2.2, 24.672], [5.458, 9.189, 21.182], [4.669, 0.451, 22.718], [0.837, 5.697, 23.196], [0.653, 9.138, 21.092], [8.102, 3.192, 20.057], [3.205, 2.506, 15.259], [9.918, 7.448, 22.711], [1.95, 7.449, 22.916], [1.233, 9.269, 12.785], [9.968, 2.2, 24.67], [7.528, 9.198, 24.72], [7.527, 5.693, 24.725], [1.575, 6.603, 16.559], [6.084, 9.197, 23.198], [9.306, 2.146, 17.709], [6.023, 4.998, 18.604], [2.277, 2.198, 24.732], [7.334, 6.331, 19.51], [5.13, 4.045, 20.429], [5.7, 2.174, 20.986], [2.278, 9.198, 24.731], [8.76, 8.073, 19.61], [3.422, 7.447, 24.308], [7.199, 0.447, 22.904], [4.669, 3.955, 22.72], [1.949, 0.447, 22.918], [0.782, 6.391, 18.362], [0.836, 2.197, 23.2], [4.266, 0.375, 16.911], [7.688, 1.748, 18.797], [9.161, 5.754, 20.054], [9.968, 9.194, 24.67], [8.673, 7.444, 24.297], [4.732, 0.419, 20.539], [7.526, 2.195, 24.719], [0.88, 0.479, 20.317], [4.279, 7.706, 20.416], [0.836, 9.196, 23.199], [9.852, 3.926, 20.622], [7.2, 3.947, 22.906], [8.807, 10.177, 15.209], [6.288, 2.425, 17.609], [8.146, 7.068, 16.227], [7.196, 7.445, 22.912], [3.422, 3.947, 24.307], [9.968, 5.695, 24.667], [8.672, 3.945, 24.295], [0.908, 5.487, 21.021], [3.202, 5.651, 17.65], [4.719, 5.698, 24.682], [7.941, 9.736, 17.652], [2.276, 5.698, 24.727], [2.312, 5.165, 19.465], [2.32, 5.105, 15.201], [6.183, 0.273, 19.066], [4.721, 9.2, 24.677], [6.082, 5.695, 23.203], [0.222, 8.088, 15.653], [5.359, 6.861, 16.568], [7.22, 10.312, 14.667], [0.599, 3.747, 18.943], [0.256, 9.856, 14.429], [9.844, 0.529, 12.952], [6.575, 1.429, 14.883], [0.411, 9.301, 18.466], [0.882, 3.098, 16.437], [1.858, 3.488, 15.072], [4.939, 5.438, 17.174], [0.928, 3.169, 13.615], [9.429, 6.917, 15.255], [1.223, 1.229, 18.335], [9.148, 0.371, 19.761], [2.81, 0.591, 20.34], [2.344, 7.403, 19.986], [6.224, 9.383, 15.676], [8.156, 1.294, 11.086], [9.18, 9.493, 18.736], [5.141, 2.118, 16.07], [3.992, 9.284, 18.937], [6.39, 5.702, 21.063], [10.313, 5.593, 15.75], [1.093, 0.279, 10.418], [8.696, 10.495, 11.808], [2.625, 8.266, 16.696]]}, "structure_after_r2SCAN": {"cell_angstrom": [10.5, 10.5, 30.0], "elements": "Si Si O O Si O Si O Si Si O O O O O O Si O O Si O O Si O O O O O Si O O O O Si O O Si Si O O Si O Si Si O O Si Si O O O O O O Si O O O O O O O Si O O Si O Si Si O O Si O O O Hf Hf O Hf Hf O Hf Hf O O O O O O Hf O O O O O O O O O Hf Hf O O O Hf Hf O O O Hf O O O O Hf O Hf O O Hf Hf O Hf Hf Hf Hf O O O O O Hf O Hf O O O O O Hf O O O Hf O O V O Zr O O O O V V O V O O O O O O V Zr O O O O V O", "tags": "101011110001111000100001101100000001100111100011101010011100011000010001112212221112122122111221222121121112122221211122121121211122221121211122111111111111111111111111111", "positions_angstrom": [[0.787, 3.85, 12.093], [3.743, 7.962, 6.308], [9.411, 7.204, 13.349], [6.683, 7.696, 8.204], [9.07, 6.214, 12.093], [1.151, 7.779, 9.658], [4.918, 9.371, 11.875], [2.712, 5.626, 9.359], [7.82, 4.75, 7.362], [2.595, 2.684, 7.638], [5.491, 1.182, 6.475], [2.479, 1.032, 12.4], [4.798, 5.523, 12.634], [4.88, 0.191, 12.889], [5.839, 9.799, 10.584], [7.615, 5.301, 8.88], [2.109, 6.927, 8.618], [10.08, 1.79, 8.474], [5.991, 6.778, 10.552], [6.416, 6.373, 9.088], [4.412, 10.348, 8.437], [3.906, 3.559, 7.957], [4.159, 0.345, 6.9], [7.49, 9.852, 12.923], [5.456, 8.037, 12.631], [9.396, 4.462, 7.198], [4.312, 2.921, 12.776], [4.352, 1.408, 10.635], [6.806, 7.455, 6.592], [1.114, 6.364, 7.486], [6.284, 1.548, 8.971], [2.072, 2.208, 9.074], [2.573, 7.153, 5.456], [4.028, 4.717, 9.078], [5.128, 5.672, 8.425], [0.396, 2.803, 10.917], [10.021, 8.052, 9.764], [6.64, 1.864, 7.406], [7.368, 5.939, 6.336], [2.305, 4.498, 11.944], [0.394, 2.531, 17.756], [10.067, 4.923, 12.194], [1.991, 10.151, 11.635], [9.496, 8.738, 6.664], [3.752, 9.564, 6.008], [1.523, 3.654, 6.964], [4.034, 1.428, 12.215], [0.695, 1.723, 9.726], [4.487, 4.132, 10.491], [0.493, 5.216, 5.268], [7.462, 5.964, 12.419], [6.892, 3.44, 7.129], [1.555, 0.18, 15.637], [9.544, 8.254, 8.225], [1.056, 6.641, 5.894], [9.328, 6.823, 10.608], [9.469, 9.306, 10.634], [6.039, 7.697, 18.908], [3.296, 7.754, 7.873], [2.926, 1.389, 6.747], [8.011, 1.134, 7.008], [3.37, 9.296, 11.296], [3.93, 4.31, 11.991], [10.473, 7.84, 5.711], [5.292, 7.533, 5.976], [9.605, 1.288, 6.98], [10.063, 10.273, 6.599], [5.26, 0.509, 9.647], [0.107, 3.94, 6.26], [7.954, 8.522, 6.122], [10.096, 2.412, 5.872], [5.961, 6.555, 12.135], [3.977, 5.655, 20.489], [3.597, 3.514, 19.284], [1.989, 3.92, 22.783], [8.709, 0.419, 24.165], [5.768, 9.333, 17.622], [4.707, 7.425, 22.589], [3.462, 0.421, 24.174], [6.123, 2.17, 23.064], [5.162, 4.208, 15.89], [0.348, 7.318, 20.051], [2.492, 10.099, 17.29], [9.96, 3.923, 22.579], [0.574, 2.25, 20.974], [9.958, 0.422, 22.582], [4.758, 2.174, 24.541], [5.501, 9.162, 21.044], [4.708, 0.425, 22.587], [0.876, 5.671, 23.064], [0.686, 9.117, 20.966], [8.144, 3.202, 19.936], [3.243, 2.513, 15.195], [9.957, 7.422, 22.58], [1.988, 7.423, 22.784], [1.235, 9.244, 12.73], [10.006, 2.174, 24.539], [7.566, 9.172, 24.588], [7.566, 5.667, 24.594], [1.639, 6.629, 16.437], [6.123, 9.171, 23.066], [9.344, 2.148, 17.607], [6.08, 4.981, 18.457], [2.315, 2.171, 24.6], [7.403, 6.295, 19.371], [5.178, 4.023, 20.284], [5.733, 2.152, 20.85], [2.316, 9.172, 24.599], [8.809, 8.058, 19.495], [3.46, 7.421, 24.176], [7.238, 0.421, 22.773], [4.708, 3.928, 22.589], [1.988, 0.421, 22.786], [0.852, 6.383, 18.227], [0.875, 2.171, 23.068], [4.341, 0.383, 16.824], [7.74, 1.733, 18.701], [9.231, 5.745, 19.915], [10.007, 9.167, 24.539], [8.712, 7.418, 24.166], [4.774, 0.387, 20.412], [7.565, 2.169, 24.588], [0.91, 0.461, 20.213], [4.357, 7.66, 20.285], [0.874, 9.17, 23.068], [9.902, 3.921, 20.503], [7.238, 3.921, 22.774], [8.888, 10.242, 15.162], [6.342, 2.392, 17.501], [8.212, 7.105, 16.136], [7.235, 7.419, 22.781], [3.46, 3.921, 24.175], [10.007, 5.668, 24.536], [8.711, 3.918, 24.164], [0.968, 5.469, 20.891], [3.274, 5.662, 17.526], [4.758, 5.672, 24.551], [8.004, 9.761, 17.536], [2.315, 5.672, 24.595], [2.368, 5.148, 19.33], [2.38, 5.118, 15.093], [6.254, 0.248, 18.978], [4.76, 9.174, 24.545], [6.121, 5.669, 23.072], [0.277, 8.107, 15.531], [5.437, 6.837, 16.41], [7.306, 10.356, 14.586], [0.644, 3.744, 18.837], [0.32, 9.904, 14.379], [9.899, 0.582, 12.883], [6.671, 1.47, 14.758], [0.453, 9.288, 18.359], [0.923, 3.138, 16.36], [1.906, 3.501, 15.003], [5.001, 5.428, 17.035], [0.943, 3.151, 13.575], [9.482, 6.938, 15.145], [1.247, 1.226, 18.235], [9.188, 0.356, 19.662], [2.848, 0.497, 20.158], [2.41, 7.392, 19.86], [6.292, 9.424, 15.567], [8.234, 1.266, 10.972], [9.228, 9.478, 18.627], [5.206, 2.107, 15.955], [4.078, 9.248, 18.801], [6.444, 5.695, 20.921], [10.364, 5.615, 15.633], [1.105, 0.256, 10.376], [8.76, 10.502, 11.763], [2.668, 8.29, 16.606]]}, "run_times": ["melt and quench of 2 cells with the learned potential PET-MAD, 64 runs (171 atoms): 2,370 to 6,006 s each on 4 vCPUs (AMD EPYC, Intel Xeon).", "r²SCAN relaxation, 128 runs (171 atoms): 114 to 1,258 s each on 16 vCPUs (AMD EPYC, Intel Xeon).", "HSE06 single point, 3 runs (171 atoms): 1,173 to 1,382 s each on 16 vCPUs (Intel Xeon)."]}